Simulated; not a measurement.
{"formula": "PdAl", "space_group": "P2_13", "property": "core-level binding energy in X-ray photoemission", "of": {"line": "Al 2p3/2"}, "method": {"name": "HSE06 without the valence electrons' spin–orbit coupling, with a core electron lifted to the Fermi level on one atom in a supercell of 32 atoms, and the valence electrons relaxed (ΔSCF)", "program": "dft", "known_error": "In our tests without moments, this calculation in HSE06 missed 25 measured lines of B to Ti by 0.45 eV on average, mostly on the low side."}, "notes": ["The energies are the calculation's own, with no measured line to set their scale. In the supercell, the DFT code's search for a lower state of the electrons was off. Satellites, vibrations and surfaces are left out."], "values": {"binding_energy_from_the_fermi_level_eV": 72.69, "counted_from": "the Fermi level"}, "structure": {"cell": {"a": 4.865}, "sites": [["Pd", "4a", 0.1022, 0.1022, 0.1022], ["Al", "4a", 0.4055, 0.4055, 0.4055]], "relaxed_in": "r²SCAN", "starting_structure": "a calculated one from the Materials Project"}, "ground_state": {"method": "r²SCAN", "program": "dft", "energy_above_hull_meV_per_atom": 0, "magnetic_order": "none"}, "notes_on_the_results": {"notes": ["The same calculation in plain r²SCAN gives 74.23 eV. Part of that difference is the core's own, and alike in all of the element's crystals."]}, "run_times": {"this_property": ["HSE06 single point (8 atoms, 256 k-points): 32 s on 16 vCPUs (AMD EPYC).", "HSE06 ΔSCF core-level binding energy from a ground state and a spin-polarised core-hole run (32 atoms, 4×4×4 k-mesh): 19 min on 16 vCPUs (AMD EPYC).", "r²SCAN single point (8 atoms, 256 k-points): 7 s on 4 vCPUs (AMD EPYC).", "r²SCAN ΔSCF core-level binding energy from a ground state and a spin-polarised core-hole run (32 atoms, 4×4×4 k-mesh): 71 s on 16 vCPUs (Intel Xeon).", "Together these used 5.4 vCPU-hours."]}}